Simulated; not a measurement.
{"material": "amorphous SiO₂/largely crystalline HfO₂ with an oxide layer of 75% Nb and 25% Ge", "family": "dipole layers between amorphous silica and largely crystalline hafnia", "design": {"dopant": "Ge", "codopant": "Nb", "share": 75}, "added_cations_1e14_per_cm2": {"Ge": 1.81, "Nb": 5.44}, "method": "Learned potentials made this structure. NEP89 quenched the two films, and PET-MAD relaxed them, and then, with every mass set to 25 u, melted the middle of the stack at 5000 K, held it at 3200 K for 4.5 ps, cooled it to 1400 K in 9 ps and then to 100 K, and relaxed it. r²SCAN at 500 eV (PAW, Γ point, dipole correction) then relaxed it for up to 12 steps, towards 0.12 eV/Å. Atoms tagged 0 stayed where the potentials put them, and those tagged 2 moved as one body. The undoped stacks' and crystalline oxides' values were calculated beforehand in the DFT code, with the same PAW files. A threshold shift is the vacuum step of a blank, which is the same stack with a layer of HfO₂, less this stack's.", "check_against_measurements": "This method missed its check: for six elements, differences between mean shifts were 0.32 V off, where 0.25 was allowed and predicting no change gives 0.44. That supports a large change's direction, and not its size. The other quantities are unchecked. No measured shift was compared for Ge. No measured shift was compared for Nb.", "limits": "There is no silicon channel, gate metal or fixed charge, and the layer was put at the interface by hand. The potentials have no explicit long-range electrostatics. PET-MAD's energies favour large dipoles more than r²SCAN's do, so it probably exaggerates differences between layers. The slab's free faces can set its gap. The melt's height is fixed by an assumed volume for each oxide, which the added thickness mostly repeats.", "note": "This is one small glass. Its step scatters from glass to glass by 0.6 to 1.2 V, depending on the layer, so only the mean of many is a prediction. A state's shares are as the DFT code divides it among the atoms, and another division would give other shares.", "zero_of_the_shifts": "The blank only adds HfO₂ to HfO₂, which should shift nothing, yet its vacuum step lies 0.26 ± 0.05 V from that of the stack with no layer, for an unknown cause. So the zero of these shifts is unsure by about that much, and those from the blank were mostly more negative than the measured ones. This layer's mean shift is negative from the blank and positive from the stack with no layer, so the calculation doesn't show which way it moves a threshold.", "threshold_shift_of_all_cells_V": {"mean": -0.16, "standard_error": 0.061, "cells": 126, "mean_from_the_stack_with_no_layer": 0.1}, "r2SCAN": {"vacuum_step_hafnia_less_silica_eV": -0.881, "slab_gap_eV": 2.869, "highest_filled_state_shares": {"O": 0.95, "Si": 0.0, "Hf": 0.05, "Nb": 0.0, "Ge": 0.0}, "lowest_empty_state_shares": {"O": 0.33, "Si": 0.01, "Hf": 0.02, "Nb": 0.63, "Ge": 0.01}, "threshold_shift_V": -0.639, "largest_force_left_eV_per_angstrom": 0.108, "dopants": {"Ge": {"effective_coordination_number": 3.96, "oxygen_bond_angstrom": 1.76, "share_of_its_oxygens_on_Si": 0.5, "share_of_its_oxygens_on_Hf": 0.38}, "Nb": {"effective_coordination_number": 4.44, "oxygen_bond_angstrom": 1.905, "share_of_its_oxygens_on_Si": 0.28, "share_of_its_oxygens_on_Hf": 0.52}}, "Si_O_Si_bridges": 41, "oxygens_on_one_Si": 14, "O_O_bonds": 0}, "structure_from_the_learned_potentials": {"cell_angstrom": [10.5, 10.5, 30.0], "elements": "O Si O Si O O O Si O O Si Si O O Si Si O Si O Si O O O O O O Si O O Si Si O Si O O O O O O O O O Si O Si Si Si Si O O O O O O O O Si Si O O O O Si Si O O Si O O O O Si O O Hf O Hf O O O O O O O Hf Hf O Hf O O O O O O O O O O O Hf O Hf O O O Hf Hf O Hf O Hf O O O O Hf O O O O O Hf Hf Hf O Hf O Hf O O O O O Hf Hf O Hf Hf Hf O Hf O Hf O Nb Nb O O O O O O O O O Nb O Ge O Nb O O Ge O O O O Nb O O Nb", "tags": "100110101110011100010110001110011100100000011001011110001000101100111110121121111111111222122111222222212111222122212121222111112221211222211122111111111111111111111111111", "positions_angstrom": [[7.319, 0.162, 10.785], [8.084, 5.656, 6.82], [2.458, 1.23, 8.016], [2.472, 9.939, 14.141], [4.144, 6.292, 10.196], [4.621, 7.228, 5.725], [2.285, 3.075, 10.075], [8.967, 0.831, 7.404], [1.824, 7.228, 10.944], [6.429, 8.229, 11.04], [4.289, 1.596, 13.203], [7.81, 8.662, 7.022], [7.625, 8.585, 8.655], [8.624, 7.077, 10.727], [2.321, 3.377, 11.638], [6.759, 9.36, 9.871], [8.011, 5.58, 8.448], [2.859, 3.557, 5.987], [8.404, 7.239, 6.493], [7.419, 7.123, 11.784], [5.014, 1.647, 7.463], [7.945, 7.496, 13.278], [0.967, 0.695, 10.874], [6.356, 9.006, 6.39], [0.539, 3.223, 8.185], [4.599, 8.04, 8.188], [6.666, 1.583, 11.295], [9.097, 4.566, 10.575], [4.816, 8.836, 17.827], [5.016, 5.669, 6.139], [3.93, 6.607, 8.615], [7.903, 7.538, 16.053], [1.235, 7.392, 9.437], [3.596, 2.582, 12.166], [9.648, 1.973, 6.456], [4.716, 5.544, 7.717], [1.155, 9.523, 13.291], [10.43, 6.488, 9.172], [6.643, 5.344, 6.055], [5.637, 10.237, 8.978], [2.336, 6.854, 8.372], [2.965, 3.714, 7.599], [6.07, 1.26, 8.61], [7.656, 2.781, 11.75], [3.105, 6.373, 11.449], [10.417, 3.417, 6.666], [4.815, 8.59, 6.659], [8.695, 7.933, 14.654], [9.85, 0.458, 8.699], [9.7, 9.569, 11.136], [8.665, 9.542, 14.627], [3.543, 0.176, 13.203], [2.556, 4.934, 11.873], [3.967, 4.629, 5.392], [7.546, 1.38, 7.963], [0.984, 8.976, 9.264], [4.101, 3.544, 15.654], [3.644, 0.997, 6.874], [3.87, 9.921, 6.444], [9.304, 4.615, 6.435], [5.78, 1.325, 12.632], [1.226, 3.705, 5.684], [9.026, 5.92, 9.679], [8.118, 4.333, 11.852], [8.76, 9.914, 6.617], [3.258, 1.998, 5.627], [0.112, 10.179, 9.876], [3.157, 3.638, 16.963], [5.907, 2.149, 9.961], [8.119, 2.42, 15.164], [4.169, 2.256, 14.677], [2.073, 2.758, 8.551], [5.557, 3.321, 16.517], [3.226, 8.997, 22.786], [8.382, 3.564, 18.934], [9.921, 0.89, 16.634], [1.474, 7.883, 23.072], [1.027, 4.927, 19.949], [10.451, 10.186, 19.24], [1.439, 2.07, 20.964], [1.904, 1.519, 18.172], [6.124, 0.477, 16.114], [5.048, 2.136, 21.017], [0.472, 3.217, 15.296], [3.267, 1.481, 20.303], [4.797, 3.932, 18.584], [2.916, 10.067, 19.952], [10.224, 10.47, 24.174], [8.473, 4.067, 24.6], [4.972, 4.067, 24.608], [10.13, 7.3, 15.055], [8.476, 1.261, 24.549], [1.476, 9.321, 24.598], [1.166, 7.817, 20.992], [8.654, 5.183, 20.176], [3.162, 3.414, 19.498], [10.223, 8.997, 22.785], [8.472, 9.319, 24.6], [4.973, 6.51, 24.551], [3.225, 5.217, 24.176], [10.221, 1.22, 22.59], [3.226, 10.466, 24.177], [1.471, 6.511, 24.543], [10.173, 7.573, 18.75], [1.47, 1.263, 24.547], [10.144, 1.316, 20.465], [10.326, 6.32, 20.458], [6.819, 6.974, 18.628], [6.724, 10.468, 24.177], [3.226, 3.747, 22.786], [8.472, 2.632, 23.074], [7.832, 9.767, 17.568], [6.72, 3.748, 22.787], [3.226, 1.22, 22.594], [4.974, 9.318, 24.604], [1.419, 3.742, 18.392], [6.718, 6.471, 22.595], [10.214, 2.708, 18.91], [6.721, 8.999, 22.784], [8.483, 2.519, 20.911], [10.223, 6.469, 22.59], [8.472, 7.882, 23.074], [6.722, 5.216, 24.178], [8.12, 0.401, 15.887], [4.777, 5.53, 19.955], [8.525, 9.077, 19.397], [5.182, 7.778, 20.723], [1.545, 8.835, 19.378], [1.476, 4.069, 24.6], [3.225, 6.47, 22.593], [4.977, 1.261, 24.553], [7.474, 1.801, 18.555], [8.475, 6.508, 24.544], [0.611, 6.958, 16.753], [6.801, 6.022, 20.493], [10.225, 3.745, 22.785], [4.974, 7.88, 23.075], [1.475, 2.631, 23.073], [10.225, 5.217, 24.173], [8.374, 7.633, 20.861], [6.827, 1.259, 20.458], [4.886, 5.769, 17.536], [4.973, 2.63, 23.077], [6.722, 1.222, 22.593], [3.705, 6.813, 14.717], [4.52, 7.251, 19.064], [4.065, 4.874, 14.751], [8.989, 4.399, 13.236], [7.812, 4.594, 17.256], [0.98, 3.04, 12.479], [6.503, 9.927, 19.664], [5.349, 7.308, 15.48], [6.822, 5.203, 15.077], [6.532, 4.019, 19.67], [3.754, 6.967, 12.802], [10.134, 2.96, 13.807], [9.774, 1.11, 13.376], [0.118, 0.017, 12.317], [3.127, 8.662, 14.8], [1.128, 0.397, 16.948], [2.299, 6.493, 15.887], [1.322, 9.028, 17.228], [7.187, 3.69, 15.841], [2.016, 0.506, 15.304], [8.559, 0.009, 20.788], [4.798, 1.352, 18.63], [0.405, 5.14, 17.381], [5.784, 10.417, 17.872], [2.694, 7.254, 18.778], [6.972, 5.522, 11.88], [6.563, 6.392, 16.617]]}, "structure_after_r2SCAN": {"cell_angstrom": [10.5, 10.5, 30.0], "elements": "O Si O Si O O O Si O O Si Si O O Si Si O Si O Si O O O O O O Si O O Si Si O Si O O O O O O O O O Si O Si Si Si Si O O O O O O O O Si Si O O O O Si Si O O Si O O O O Si O O Hf O Hf O O O O O O O Hf Hf O Hf O O O O O O O O O O O Hf O Hf O O O Hf Hf O Hf O Hf O O O O Hf O O O O O Hf Hf Hf O Hf O Hf O O O O O Hf Hf O Hf Hf Hf O Hf O Hf O Nb Nb O O O O O O O O O Nb O Ge O Nb O O Ge O O O O Nb O O Nb", "tags": "100110101110011100010110001110011100100000011001011110001000101100111110121121111111111222122111222222212111222122212121222111112221211222211122111111111111111111111111111", "positions_angstrom": [[7.301, 0.09, 10.803], [8.084, 5.656, 6.82], [2.458, 1.23, 8.016], [2.53, 9.928, 14.038], [4.123, 6.214, 10.173], [4.621, 7.228, 5.725], [2.273, 2.996, 10.084], [8.967, 0.831, 7.404], [1.84, 7.269, 10.928], [6.378, 8.139, 10.968], [4.28, 1.637, 13.118], [7.81, 8.662, 7.022], [7.625, 8.585, 8.655], [8.608, 7.011, 10.709], [2.323, 3.359, 11.634], [6.735, 9.324, 9.859], [8.011, 5.58, 8.448], [2.859, 3.557, 5.987], [8.404, 7.239, 6.493], [7.345, 6.997, 11.689], [5.014, 1.647, 7.463], [7.83, 7.302, 13.201], [0.904, 0.644, 10.926], [6.356, 9.006, 6.39], [0.539, 3.223, 8.185], [4.599, 8.04, 8.188], [6.686, 1.533, 11.286], [9.145, 4.494, 10.494], [5.006, 8.78, 17.421], [5.016, 5.669, 6.139], [3.93, 6.607, 8.615], [8.28, 7.331, 15.947], [1.232, 7.398, 9.431], [3.718, 2.752, 12.125], [9.648, 1.973, 6.456], [4.716, 5.544, 7.717], [1.192, 9.428, 13.263], [10.43, 6.488, 9.172], [6.643, 5.344, 6.055], [5.637, 10.237, 8.978], [2.336, 6.854, 8.372], [2.965, 3.714, 7.599], [6.07, 1.26, 8.61], [7.749, 2.68, 11.712], [3.063, 6.328, 11.402], [10.417, 3.417, 6.666], [4.815, 8.59, 6.659], [8.845, 7.666, 14.411], [9.85, 0.458, 8.699], [9.665, 9.493, 11.126], [8.91, 9.27, 14.346], [3.423, 0.288, 13.008], [2.376, 4.944, 11.808], [3.967, 4.629, 5.392], [7.546, 1.38, 7.963], [0.984, 8.976, 9.264], [4.152, 3.559, 15.517], [3.644, 0.997, 6.874], [3.87, 9.921, 6.444], [9.304, 4.615, 6.435], [5.786, 1.316, 12.615], [1.226, 3.705, 5.684], [9.045, 5.88, 9.659], [8.157, 4.251, 11.762], [8.76, 9.914, 6.617], [3.258, 1.998, 5.627], [0.084, 10.157, 9.889], [3.211, 3.722, 16.816], [5.925, 2.131, 9.97], [8.187, 2.381, 14.946], [4.128, 2.228, 14.614], [2.073, 2.758, 8.551], [5.609, 3.303, 16.371], [3.288, 8.746, 22.53], [8.342, 3.343, 18.78], [9.998, 0.868, 16.366], [1.536, 7.632, 22.815], [1.06, 4.741, 19.805], [10.653, 10.113, 18.839], [1.51, 1.842, 20.685], [1.977, 1.47, 17.978], [6.329, 0.436, 15.706], [5.129, 1.823, 20.701], [0.444, 3.279, 15.228], [3.338, 1.294, 19.945], [4.806, 4.027, 18.396], [2.988, 9.85, 19.616], [10.287, 10.219, 23.918], [8.536, 3.816, 24.344], [5.034, 3.816, 24.352], [10.281, 6.963, 14.595], [8.538, 1.01, 24.293], [1.539, 9.07, 24.342], [1.223, 7.616, 20.723], [8.694, 4.969, 19.961], [3.258, 3.31, 19.316], [10.286, 8.746, 22.529], [8.535, 9.068, 24.344], [5.036, 6.259, 24.295], [3.288, 4.966, 23.92], [10.284, 0.969, 22.334], [3.288, 10.215, 23.921], [1.533, 6.26, 24.287], [10.187, 7.422, 18.513], [1.532, 1.012, 24.291], [10.225, 1.11, 20.186], [10.343, 6.146, 20.224], [7.021, 7.023, 18.422], [6.787, 10.217, 23.92], [3.289, 3.496, 22.529], [8.535, 2.381, 22.818], [8.02, 9.722, 17.186], [6.782, 3.497, 22.531], [3.288, 0.969, 22.338], [5.037, 9.067, 24.348], [1.46, 3.623, 18.23], [6.781, 6.22, 22.338], [10.209, 2.569, 18.688], [6.784, 8.748, 22.528], [8.504, 2.237, 20.658], [10.286, 6.218, 22.334], [8.535, 7.632, 22.818], [6.785, 4.965, 23.922], [8.32, 0.267, 15.444], [4.86, 5.597, 19.67], [8.506, 8.772, 18.978], [5.284, 7.74, 20.542], [1.606, 8.605, 19.103], [1.539, 3.818, 24.344], [3.288, 6.22, 22.337], [5.04, 1.01, 24.297], [7.328, 1.618, 18.356], [8.538, 6.257, 24.288], [0.616, 6.843, 16.415], [6.875, 5.92, 20.252], [10.288, 3.494, 22.529], [5.036, 7.629, 22.819], [1.538, 2.38, 22.817], [10.287, 4.966, 23.917], [8.444, 7.426, 20.631], [6.906, 0.887, 20.259], [5.056, 5.864, 17.293], [5.036, 2.379, 22.821], [6.785, 0.971, 22.337], [3.872, 6.834, 14.593], [4.69, 7.4, 18.812], [4.199, 4.882, 14.608], [9.054, 4.374, 13.12], [7.917, 4.447, 17.101], [1.048, 2.881, 12.502], [6.553, 9.696, 19.27], [5.637, 7.333, 15.196], [6.93, 5.111, 14.899], [6.52, 3.949, 19.46], [3.829, 6.888, 12.702], [10.127, 2.915, 13.766], [9.736, 0.991, 13.45], [0.075, -0.103, 12.352], [3.375, 8.7, 14.591], [1.112, 0.255, 16.888], [2.396, 6.527, 15.651], [1.301, 8.822, 16.942], [7.244, 3.601, 15.695], [2.072, 0.392, 15.268], [8.686, -0.297, 20.38], [4.7, 1.09, 18.205], [0.583, 5.091, 17.203], [5.929, 10.429, 17.474], [2.891, 7.176, 18.505], [6.95, 5.377, 11.727], [6.71, 6.356, 16.366]]}, "run_times": ["melt and quench of 2 cells with the learned potential PET-MAD, 64 runs (171 atoms): 3,231 to 6,951 s each on 4 vCPUs (AMD EPYC).", "r²SCAN relaxation, 127 runs (171 atoms): 97 to 907 s each on 16 vCPUs (AMD EPYC, Intel Xeon).", "HSE06 single point, 4 runs (171 atoms): 388 to 1,281 s each on 16 vCPUs (AMD EPYC, Intel Xeon)."]}